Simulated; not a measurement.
{"formula": "TiMn2AlC2", "space_group": "P6_3/mmc", "property": "altermagnetism and spin splitting", "method": {"name": "r²SCAN", "program": "dft", "known_error": "Its classing of a given order agreed with a second analysis for all 137 antiferromagnets in our tests, and r²SCAN overstated the largest splitting by 40% in the one metal that we set against photoemission (Yang et al., arXiv:2405.12575)."}, "notes": ["The remaining notes are on the crystal's structure and ground state.", "r²SCAN can give a metal moments that are too large, or that the real one lacks, and can choose the wrong order."], "structure": {"cell": {"a": 2.93, "c": 17.662}, "sites": [["Ti", "2a", 0, 0, 0], ["Mn", "4f", "1/3", "2/3", 0.1305], ["Al", "2b", 0, 0, 0.25], ["C", "4f", "1/3", "2/3", 0.5762]], "relaxed_in": "r²SCAN", "starting_structure": "a calculated one, made by putting other elements into a structure from the Materials Project or the Crystallography Open Database and relaxing it with the learned potential PET-OMat"}, "values": {"is_altermagnet": true, "largest_spin_moment_within_a_sphere_μB": 2.08, "wave_type": "g", "mean_splitting_in_the_top_1_eV_of_filled_states_eV": 0.019, "mean_splitting_in_the_bottom_1_eV_of_empty_states_eV": 0.01, "largest_splitting_in_those_filled_states_eV": 0.19, "largest_spin_polarisation_of_a_current_percent": 0, "is_clearly_below_other_sorts_of_order": null, "best_other_order_less_best_altermagnet_meV_per_magnetic_atom": 35}, "ground_state": {"method": "r²SCAN", "program": "dft", "energy_above_hull_meV_per_atom": 7, "magnetic_order": "antiferromagnetic"}, "notes_on_the_results": {"notes": ["In the calculated order, spins are parallel out to 2.93 Å, and opposed in all of the Mn–Mn pairs at 4.22 Å and in none at 4.91 Å. The real crystal's pattern can be another.", "It is an altermagnet, of g-wave type. No translation or inversion takes one spin's atoms to the other's, but a sixfold screw rotation does. So the two spins' bands are split, with a sign that changes across four surfaces through Γ. Of the orders that were searched, the best that isn't an altermagnet lies 40 meV per Mn higher. An order that alternates from cell to cell is no altermagnet. For each of the 3 distinct ways to double the cell, the one that is most like this order was also run, with no atom moved from this order's own relaxed structure. The lowest of those, which alternates across the (001) planes, lies 35 meV per Mn higher. The energy that is given for the best other order counts the lowest of the doubled cells too.", "The splittings leave out spin–orbit coupling, and are between each band and the same band of the other spin at its k-point. A mean splitting is over a mesh of 1,009 k-points that is skewed to keep off the planes where symmetry allows no splitting. The largest splitting found in the top 1 eV of the filled states is 0.19 eV, between −0.52 and −0.32 eV from the Fermi level, at a point near k = (0.27, 0.07, 0.29). Bands are paired in order of energy, which understates a splitting where they cross. By its symmetry, a current is unpolarised in every direction. Here k is in the reciprocal axes of the conventional cell."]}, "run_times": {"this_property": ["r²SCAN single point with band energies (12 atoms, 867 k-points, bands at 504 k-points, spin-polarised): 30 s on 16 vCPUs (AMD EPYC).", "r²SCAN single point, 4 runs (spin-polarised): from 13 s (12 atoms, 784 k-points) to 57 s (24 atoms, 392 k-points) on 16 vCPUs (AMD EPYC), summing to 2.2 min.", "Together these used 43 vCPU-minutes."]}}